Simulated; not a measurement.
{"formula": "Tl3BSe3", "space_group": "P2_1/m", "property": "refractive index and optical absorption", "method": {"name": "r²SCAN with spin–orbit coupling, by independent particles, with the shift that would give HSE06's gap without the coupling, and without excitons, local fields or phonons", "program": "dft", "known_error": "In our tests it missed 15 measured gaps of compounds of Tl, Pb or Bi by 0.4 eV on average, mostly too low, and eight refractive indices were 4% too high."}, "notes": ["Each transition is smeared by 0.1 eV, which limits how well an onset is placed.", "Local fields, which are strong in a molecule or a molecular ion, would lower the index most along its bonds, and can halve the birefringence.", "The onsets share the error of HSE06's gap. In our tests on 150 semiconductors to which it gave 1 to 4 eV, HSE06 missed the measured gap by 0.3 eV on average, and was up to about 1 eV too narrow in ionic ones.", "The remaining notes are on the crystal's structure and ground state.", "Without spin–orbit coupling, a narrow gap in r²SCAN+rVV10 of a compound of Sb, Te, Hg or Tl can be too wide as well as too narrow.", "With spin–orbit coupling a gap in r²SCAN+rVV10 is usually too narrow, so it needn't be nearer the real one than the gap without."], "caution": "Some of these results are doubtful; see the notes after them.", "structure": {"cell": {"a": 5.546, "b": 10.098, "c": 6.832, "beta": 97.01}, "sites": [["Tl", "2e", 0.1921, 0.25, 0.0201], ["Tl", "4f", 0.2679, 0.5571, 0.6672], ["B", "2e", 0.6071, 0.25, 0.7389], ["Se", "2e", 0.3106, 0.25, 0.5519], ["Se", "4f", 0.2456, 0.5822, 0.1669]], "relaxed_in": "r²SCAN+rVV10", "starting_structure": "a measured one from the Crystallography Open Database"}, "values": {"refractive_index_at_long_wavelengths": 3.09, "electronic_permittivity": 9.53, "refractive_index_at_589_nm": 3.9, "refractive_index_at_589_nm_by_polarisation": {"at 28° from c": 3.4, "along b": 4.06, "at 35° from a": 4.19}, "birefringence_at_long_wavelengths": 0.358, "birefringence_at_589_nm": 0.791, "abbe_number": null, "onset_of_direct_absorption_at_1_per_μm_eV": 1.58, "onset_above_band_gap_eV": 0.49, "onset_of_direct_absorption_at_10_per_μm_eV": 2.17, "direct_absorption_at_589_nm_per_μm": 7.5, "efficiency_of_an_ideal_solar_cell_0.5_μm_thick_by_direct_absorption_percent": 20.7}, "ground_state": {"method": "r²SCAN+rVV10", "program": "dft", "energy_above_hull_meV_per_atom": 0, "magnetic_order": "none"}, "notes_on_the_results": {"notes": ["Every transition is moved up by 0.19 eV, which without the coupling would make the least direct gap 1.53 eV, as in HSE06. The coupling narrows r²SCAN's least direct gap by 0.35 eV, to 0.99 eV, which the shift makes 1.18 eV. It narrows r²SCAN's band gap by 0.14 eV, and the same change turns the 1.23 eV in HSE06 into 1.09 eV.", "Direct absorption that is under 1 per μm, but can still matter in a thick piece, begins at the least direct gap of 1.18 eV.", "Some polarisation reaches 1 per μm at 1.53 eV, and at 1.73 eV all of them do, a spread of 0.20 eV. The first polarisation lies along b and the last at 3° from a, 90° apart.", "Up to 8 eV, the mean ε₂, smoothed by 0.1 eV, has a peak of 14 at 3.2 eV.", "Light of 589 nm lies above the direct gap, so the index there is the real part of a complex one, which we haven't tested and which can change fast with the wavelength. The mean index rises by 0.3140 from 656 to 486 nm, for an Abbe number of 9.2, which doesn't count, since the crystal absorbs at or near those wavelengths.", "Sunlight (AM1.5G) offers 44.4 mA/cm² above the band gap of 1.09 eV, of which a film 500 nm thick on a mirror, with no reflection at its front, absorbs 28.5 by direct transitions. With only the radiative loss of a perfect absorber with that gap, a film's efficiency would be 20.7%.", "Without the coupling, by the same functional and shift, absorption would reach 1 per μm at 1.83 eV, which is 0.60 eV above its band gap of 1.23 eV; the spread between polarisations would be 0.26 eV; at 589 nm the absorption would be 2.7 per μm and the index 3.69; a film's efficiency would be 17.4%."]}, "run_times": {"this_property": ["r²SCAN single point (14 atoms, 24 k-points): 13 s on 4 vCPUs (AMD EPYC).", "r²SCAN single point (14 atoms, 108 k-points): 11 s on 16 vCPUs (AMD EPYC).", "r²SCAN single point with band energies, 3 runs (14 atoms, 24 k-points): from 10 s (bands at 57 k-points) to 13 s (bands at 78 k-points) on 16 vCPUs (AMD EPYC), summing to 33 s.", "HSE06 single point with band energies (14 atoms, 40 k-points, bands at 8 k-points): 44 s on 16 vCPUs (AMD EPYC).", "r²SCAN+SOC single point with band energies (14 atoms, 24 k-points, with a search for the band edges over many further k-points): 35 s on 16 vCPUs (AMD EPYC).", "r²SCAN+SOC single point with independent-particle optics (14 atoms, 84 k-points, 672-point k-mesh for the optics, 138 empty bands): 39 min on 32 vCPUs (AMD EPYC).", "r²SCAN single point with independent-particle optics (14 atoms, 84 k-points, 672-point k-mesh for the optics, 69 empty bands): 3.3 min on 16 vCPUs (AMD EPYC).", "r²SCAN single point with independent-particle optics (14 atoms, 40 k-points, 69 empty bands, k·p interpolation between the k-points): 17 min on 4 vCPUs (AMD EPYC).", "Together these used 24 vCPU-hours."]}}